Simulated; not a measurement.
{"material": "amorphous SiO₂/largely crystalline HfO₂ with an oxide layer of 75% Te and 25% La", "family": "dipole layers between amorphous silica and largely crystalline hafnia", "design": {"dopant": "Te", "codopant": "La", "share": 25}, "added_cations_1e14_per_cm2": {"La": 1.81, "Te": 5.44}, "method": "Learned potentials made this structure. NEP89 quenched the two films, and PET-MAD relaxed them, and then, with every mass set to 25 u, melted the middle of the stack at 5000 K, held it at 3200 K for 4.5 ps, cooled it to 1400 K in 9 ps and then to 100 K, and relaxed it. r²SCAN at 500 eV (PAW, Γ point, dipole correction) then relaxed it for up to 12 steps, towards 0.12 eV/Å. Atoms tagged 0 stayed where the potentials put them, and those tagged 2 moved as one body. The undoped stacks' and crystalline oxides' values were calculated beforehand in the DFT code, with the same PAW files. A threshold shift is the vacuum step of a blank, which is the same stack with a layer of HfO₂, less this stack's.", "check_against_measurements": "This method missed its check: for six elements, differences between mean shifts were 0.32 V off, where 0.25 was allowed and predicting no change gives 0.44. That supports a large change's direction, and not its size. The other quantities are unchecked. No measured shift was compared for Te.", "limits": "There is no silicon channel, gate metal or fixed charge, and the layer was put at the interface by hand. The potentials have no explicit long-range electrostatics. PET-MAD's energies favour large dipoles more than r²SCAN's do, so it probably exaggerates differences between layers. The slab's free faces can set its gap. The melt's height is fixed by an assumed volume for each oxide, which the added thickness mostly repeats.", "note": "This is one small glass. Its step scatters from glass to glass by 0.6 to 1.2 V, depending on the layer, so only the mean of many is a prediction. A state's shares are as the DFT code divides it among the atoms, and another division would give other shares.", "zero_of_the_shifts": "The blank only adds HfO₂ to HfO₂, which should shift nothing, yet its vacuum step lies 0.26 ± 0.05 V from that of the stack with no layer, for an unknown cause. So the zero of these shifts is unsure by about that much, and those from the blank were mostly more negative than the measured ones.", "threshold_shift_of_all_cells_V": {"mean": -0.716, "standard_error": 0.081, "cells": 128, "mean_from_the_stack_with_no_layer": -0.451}, "r2SCAN": {"vacuum_step_hafnia_less_silica_eV": -0.68, "slab_gap_eV": 3.305, "highest_filled_state_shares": {"O": 0.94, "Si": 0.0, "Hf": 0.04, "Te": 0.0, "La": 0.01}, "lowest_empty_state_shares": {"O": 0.46, "Si": 0.01, "Hf": 0.06, "Te": 0.46, "La": 0.01}, "threshold_shift_V": -0.616, "largest_force_left_eV_per_angstrom": 0.086, "dopants": {"La": {"effective_coordination_number": 5.43, "oxygen_bond_angstrom": 2.446, "share_of_its_oxygens_on_Si": 0.25, "share_of_its_oxygens_on_Hf": 0.75}, "Te": {"effective_coordination_number": 3.29, "oxygen_bond_angstrom": 1.928, "share_of_its_oxygens_on_Si": 0.47, "share_of_its_oxygens_on_Hf": 0.42}}, "Si_O_Si_bridges": 40, "oxygens_on_one_Si": 16, "O_O_bonds": 0}, "structure_from_the_learned_potentials": {"cell_angstrom": [10.5, 10.5, 30.0], "elements": "O O Si O O O O Si O O O Si O O O Si O Si Si O O O O O O O Si O Si Si O O O Si O O Si O Si O Si O O O O Si O O Si O Si O O O O Si O O Si O O Si Si O O Si Si O Si Si O O O O Hf O O O O O O O O O Hf Hf O Hf Hf O O Hf O Hf O O O Hf O Hf Hf O O O O O O Hf Hf O O O Hf Hf O O Hf O Hf O O Hf O O O Hf O O O O Hf Hf O Hf O O O Hf O O O O Hf Hf O Te O O Te O O O O O O Te Te La O O O La Te O Te O O", "tags": "10001001100001100100101100100110101011111001100111110011100001001111001122121112221222121112211211212121222122111212121122221221111222112111212111111111111111111111111", "positions_angstrom": [[6.362, 9.048, 9.958], [10.329, 9.98, 5.511], [3.38, 1.358, 6.214], [6.757, 5.049, 8.408], [0.719, 9.414, 10.018], [6.169, 8.656, 5.711], [4.841, 9.188, 7.893], [3.374, 8.632, 11.513], [3.434, 0.534, 18.113], [3.032, 5.545, 5.286], [8.821, 7.913, 5.587], [7.364, 7.682, 6.254], [7.902, 3.769, 6.439], [8.252, 7.386, 10.436], [3.504, 2.071, 10.639], [0.332, 0.782, 6.329], [10.494, 8.426, 7.619], [4.281, 2.063, 9.169], [10.331, 9.633, 8.708], [9.469, 2.91, 8.435], [9.133, 4.411, 10.671], [4.723, 3.605, 9.035], [5.394, 5.629, 10.59], [5.434, 0.912, 9.349], [10.488, 4.592, 6.731], [1.016, 7.548, 5.32], [10.213, 3.617, 9.747], [3.54, 8.05, 5.948], [9.413, 3.357, 6.874], [5.666, 7.844, 13.393], [8.989, 2.384, 12.297], [0.295, 0.471, 7.933], [0.51, 2.627, 10.751], [10.304, 8.426, 5.989], [3.34, 7.114, 10.929], [1.853, 0.997, 5.894], [0.513, 9.503, 11.625], [3.023, 0.645, 12.962], [10.107, 8.21, 15.868], [3.829, 0.391, 15.503], [0.121, 2.058, 12.249], [9.912, 2.078, 6.007], [6.963, 6.157, 5.951], [6.804, 3.414, 10.735], [0.83, 4.671, 9.205], [3.625, 4.202, 6.052], [1.872, 6.428, 7.451], [1.912, 8.872, 12.17], [7.721, 8.442, 9.32], [3.785, 9.63, 10.299], [5.978, 4.44, 9.702], [0.312, 0.473, 12.169], [3.558, 1.579, 7.821], [3.666, 2.724, 5.362], [2.517, 6.232, 16.122], [5.096, 9.812, 9.343], [0.706, 7.84, 14.711], [4.324, 0.111, 5.747], [2.386, 6.914, 5.968], [5.187, 4.408, 6.419], [7.48, 7.823, 7.854], [8.494, 7.685, 12.025], [4.714, 9.126, 6.292], [2.556, 3.998, 7.275], [9.675, 8.767, 12.106], [8.125, 3.657, 11.718], [3.881, 10.027, 16.875], [1.015, 2.523, 13.519], [6.7, 4.818, 6.796], [1.29, 4.928, 7.687], [9.103, 6.436, 12.848], [8.772, 9.674, 9.162], [6.382, 5.771, 24.65], [1.132, 8.525, 22.889], [2.642, 1.828, 14.67], [1.123, 5.797, 22.698], [8.755, 7.388, 15.462], [8.075, 4.68, 19.182], [4.029, 7.05, 18.774], [4.635, 8.527, 22.878], [4.634, 0.552, 22.693], [6.382, 0.521, 24.645], [1.386, 1.325, 16.25], [2.879, 5.772, 24.644], [9.884, 9.645, 23.187], [8.13, 1.808, 24.282], [3.158, 4.296, 21.122], [8.13, 7.057, 24.28], [1.128, 0.407, 20.582], [2.467, 1.913, 20.148], [10.022, 4.739, 21.041], [4.632, 1.81, 24.276], [4.63, 3.275, 22.887], [9.799, 3.412, 19.565], [5.897, 4.259, 20.807], [9.881, 8.21, 24.714], [1.461, 5.566, 19.018], [8.046, 0.625, 20.429], [6.379, 8.212, 24.701], [4.381, 5.881, 20.491], [4.631, 7.062, 24.271], [4.137, 2.901, 13.466], [6.379, 2.962, 24.711], [8.209, 2.228, 19.004], [1.127, 3.273, 22.886], [9.878, 5.768, 24.65], [8.137, 8.522, 22.889], [9.726, 8.603, 19.147], [9.877, 4.392, 23.18], [9.878, 2.96, 24.707], [2.793, 9.911, 21.09], [0.631, 2.794, 18.199], [7.96, 6.244, 20.446], [2.878, 4.393, 23.18], [9.85, 9.835, 20.983], [2.885, 8.211, 24.701], [2.181, 7.164, 17.963], [9.885, 0.519, 24.659], [2.654, 2.345, 18.059], [4.555, 8.774, 12.616], [2.879, 2.961, 24.707], [2.884, 9.644, 23.176], [8.137, 0.546, 22.702], [4.632, 5.797, 22.694], [9.674, 7.273, 20.733], [1.13, 1.808, 24.279], [2.886, 0.52, 24.643], [2.764, 8.823, 16.804], [8.126, 7.384, 18.753], [6.607, 9.791, 21.065], [6.504, 3.334, 18.878], [6.381, 4.393, 23.181], [8.128, 3.268, 22.887], [1.128, 7.059, 24.278], [0.523, 0.007, 18.535], [6.023, 1.711, 20.149], [8.129, 5.796, 22.698], [1.076, 6.459, 20.738], [2.48, 6.092, 13.361], [2.962, 7.025, 21.186], [1.127, 0.55, 22.698], [1.262, 8.182, 19.542], [6.388, 9.644, 23.176], [4.291, 2.577, 20.832], [4.291, 3.252, 18.901], [4.476, 1.505, 12.221], [7.057, 5.487, 15.408], [7.623, 4.398, 13.068], [10.2, 0.926, 17.087], [5.607, 8.052, 14.956], [5.16, 6.283, 13.108], [6.1, 6.974, 20.579], [9.861, 9.834, 15.966], [0.105, 7.758, 17.339], [5.593, 5.119, 17.564], [3.854, 5.565, 11.919], [8.667, 5.45, 14.44], [6.504, 7.427, 16.993], [6.31, 2.744, 16.851], [5.242, 9.381, 17.507], [8.392, 10.081, 18.798], [4.713, 9.193, 19.963], [5.297, 4.078, 15.995], [3.429, 3.097, 16.248], [2.597, 7.473, 14.715], [10.012, 1.837, 20.721], [7.116, 8.142, 12.729]]}, "structure_after_r2SCAN": {"cell_angstrom": [10.5, 10.5, 30.0], "elements": "O O Si O O O O Si O O O Si O O O Si O Si Si O O O O O O O Si O Si Si O O O Si O O Si O Si O Si O O O O Si O O Si O Si O O O O Si O O Si O O Si Si O O Si Si O Si Si O O O O Hf O O O O O O O O O Hf Hf O Hf Hf O O Hf O Hf O O O Hf O Hf Hf O O O O O O Hf Hf O O O Hf Hf O O Hf O Hf O O Hf O O O Hf O O O O Hf Hf O Hf O O O Hf O O O O Hf Hf O Te O O Te O O O O O O Te Te La O O O La Te O Te O O", "tags": "10001001100001100100101100100110101011111001100111110011100001001111001122121112221222121112211211212121222122111212121122221221111222112111212111111111111111111111111", "positions_angstrom": [[6.357, 9.06, 9.952], [10.329, 9.98, 5.511], [3.38, 1.358, 6.214], [6.757, 5.049, 8.408], [0.709, 9.364, 10.007], [6.169, 8.656, 5.711], [4.841, 9.188, 7.893], [3.323, 8.605, 11.411], [3.089, 0.506, 17.935], [3.032, 5.545, 5.286], [8.821, 7.913, 5.587], [7.364, 7.682, 6.254], [7.902, 3.769, 6.439], [8.217, 7.34, 10.378], [3.496, 2.054, 10.605], [0.332, 0.782, 6.329], [10.494, 8.426, 7.619], [4.288, 2.064, 9.162], [10.331, 9.633, 8.708], [9.469, 2.91, 8.435], [9.137, 4.355, 10.697], [4.723, 3.605, 9.035], [5.405, 5.623, 10.59], [5.447, 0.918, 9.333], [10.488, 4.592, 6.731], [1.016, 7.548, 5.32], [10.21, 3.591, 9.746], [3.54, 8.05, 5.948], [9.413, 3.357, 6.874], [5.577, 7.803, 13.314], [8.887, 2.24, 12.163], [0.295, 0.471, 7.933], [0.478, 2.521, 10.682], [10.304, 8.426, 5.989], [3.315, 7.102, 10.787], [1.853, 0.997, 5.894], [0.451, 9.406, 11.608], [2.881, 0.622, 12.816], [9.875, 8.196, 15.611], [3.612, 0.355, 15.346], [0.012, 1.955, 12.154], [9.912, 2.078, 6.007], [6.963, 6.157, 5.951], [6.787, 3.378, 10.675], [0.826, 4.652, 9.204], [3.625, 4.202, 6.052], [1.872, 6.428, 7.451], [1.871, 8.794, 12.114], [7.712, 8.447, 9.315], [3.751, 9.651, 10.243], [5.975, 4.436, 9.693], [0.209, 0.369, 12.152], [3.558, 1.579, 7.821], [3.666, 2.724, 5.362], [2.261, 6.173, 15.903], [5.096, 9.824, 9.334], [0.504, 7.773, 14.494], [4.324, 0.111, 5.747], [2.386, 6.914, 5.968], [5.187, 4.408, 6.419], [7.48, 7.823, 7.854], [8.421, 7.582, 11.981], [4.714, 9.126, 6.292], [2.556, 3.998, 7.275], [9.638, 8.629, 12.084], [8.081, 3.58, 11.688], [3.584, 10.001, 16.717], [0.85, 2.497, 13.416], [6.7, 4.818, 6.796], [1.29, 4.928, 7.687], [8.932, 6.276, 12.761], [8.771, 9.675, 9.162], [6.017, 5.816, 24.391], [0.767, 8.57, 22.63], [2.448, 1.801, 14.525], [0.759, 5.842, 22.439], [8.525, 7.373, 15.205], [7.719, 4.668, 18.926], [3.723, 7.01, 18.494], [4.271, 8.572, 22.619], [4.27, 0.597, 22.434], [6.018, 0.566, 24.386], [1.146, 1.293, 16.06], [2.515, 5.817, 24.385], [9.52, 9.69, 22.928], [7.766, 1.853, 24.024], [2.809, 4.317, 20.864], [7.766, 7.102, 24.021], [0.76, 0.463, 20.346], [2.104, 1.955, 19.911], [9.608, 4.786, 20.769], [4.267, 1.855, 24.017], [4.266, 3.32, 22.628], [9.444, 3.423, 19.297], [5.537, 4.236, 20.577], [9.517, 8.255, 24.456], [1.111, 5.554, 18.775], [7.691, 0.625, 20.16], [6.015, 8.257, 24.443], [4.073, 5.862, 20.226], [4.267, 7.107, 24.012], [4.03, 2.85, 13.38], [6.015, 3.007, 24.452], [7.883, 2.216, 18.726], [0.763, 3.318, 22.628], [9.514, 5.813, 24.391], [7.773, 8.567, 22.63], [9.424, 8.615, 18.905], [9.512, 4.437, 22.921], [9.514, 3.005, 24.448], [2.418, 9.962, 20.849], [0.278, 2.78, 17.933], [7.7, 6.228, 20.211], [2.514, 4.438, 22.921], [9.506, 9.869, 20.724], [2.52, 8.256, 24.442], [1.864, 7.13, 17.722], [9.52, 0.564, 24.4], [2.324, 2.327, 17.853], [4.495, 8.741, 12.512], [2.514, 3.006, 24.448], [2.52, 9.689, 22.917], [7.773, 0.591, 22.443], [4.268, 5.842, 22.435], [9.372, 7.323, 20.52], [0.765, 1.853, 24.02], [2.522, 0.565, 24.385], [2.474, 8.796, 16.585], [7.892, 7.341, 18.501], [6.253, 9.8, 20.81], [6.171, 3.314, 18.637], [6.017, 4.438, 22.922], [7.764, 3.314, 22.628], [0.764, 7.104, 24.02], [0.187, 0.011, 18.282], [5.71, 1.719, 19.937], [7.764, 5.841, 22.439], [0.764, 6.486, 20.487], [2.333, 6.051, 13.159], [2.668, 7.058, 20.886], [0.762, 0.595, 22.439], [0.966, 8.181, 19.287], [6.024, 9.69, 22.917], [3.963, 2.572, 20.612], [3.973, 3.206, 18.678], [4.399, 1.438, 12.195], [6.847, 5.439, 15.307], [7.55, 4.236, 13.067], [9.921, 0.912, 16.806], [5.485, 8.066, 14.86], [5.016, 6.255, 13.062], [5.81, 6.932, 20.269], [9.662, 9.822, 15.662], [-0.177, 7.753, 17.094], [5.25, 5.064, 17.379], [3.778, 5.553, 11.802], [8.49, 5.409, 14.422], [6.139, 7.371, 16.936], [5.991, 2.722, 16.598], [4.926, 9.366, 17.383], [8.076, 10.07, 18.541], [4.317, 9.153, 19.788], [5.002, 4.074, 15.784], [3.157, 3.095, 16.052], [2.386, 7.423, 14.52], [9.654, 1.882, 20.478], [7.032, 8.067, 12.645]]}, "run_times": ["melt and quench of 2 cells with the learned potential PET-MAD, 64 runs (167 atoms): 2,096 to 5,328 s each on 4 vCPUs (AMD EPYC, Intel Xeon).", "r²SCAN relaxation, 128 runs (167 atoms): 142 to 1,165 s each on 16 vCPUs (AMD EPYC, Intel Xeon).", "HSE06 single point, 4 runs (167 atoms): 651 to 1,505 s each on 16 vCPUs (AMD EPYC, Intel Xeon)."]}